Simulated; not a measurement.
{"formula": "CsMnO4", "space_group": "Pnma", "property": "Seebeck coefficient against doping and temperature", "of": {"carriers": "electrons"}, "method": {"name": "Boltzmann equation at a constant relaxation time, on HSE06's bands with spin–orbit coupling, as our own script fitted them to its levels and r²SCAN's", "program": "The DFT code and BoltzTraP2 26.3.1", "known_error": "In our only tests with gaps over 1 eV in r²SCAN, on three oxides and TiCoSb, whose gaps reach 2.2 eV, it fell short of all 14 measured coefficients, typically by a third. Our checks add no k-points between the lines that a note describes, so a value can occasionally be off by several times what they show, above all where many bands cross near an edge, as in a supercell."}, "notes": ["Each mass is that of one parabolic band with as many electrons and the same conductivity or Seebeck coefficient.", "The values without an axis are for grains of all orientations side by side.", "While one sign of carrier conducts, the coefficient depends on how the relaxation time changes with energy, and not on its length. The second set of values has scattering in proportion to the density of states, which in doped crystals missed measurements by more, nearly always falling short, and sometimes had the wrong sign.", "Doping only moves the Fermi level in the static crystal's bands, which is crude at 10²¹ per cm³. Phonon drag and polarons are left out, and whether the crystal can be so doped or so heated isn't calculated.", "The remaining notes are on the crystal's structure and ground state.", "The gap in r²SCAN is typically 20 to 30% too narrow, by our tests."], "caution": "Some of these results are doubtful; see the notes after them.", "values": {"net_doping_per_cm3": [1e+18, 1e+19, 1e+20, 1e+21], "seebeck_coefficient_microvolt_per_K": {"300 K": [-753, -554, -359, -178], "600 K": [-827, -629, -431, -234], "900 K": [-854, -656, -457, -258]}, "seebeck_coefficient_with_scattering_by_density_of_states_microvolt_per_K": {"300 K": [-640, -442, -248, -81], "600 K": [-760, -562, -364, -174], "900 K": [-811, -612, -414, -218]}, "seebeck_coefficient_by_axis_microvolt_per_K": {"a": {"300 K": [-745, -546, -350, -164], "600 K": [-808, -610, -411, -212], "900 K": [-835, -636, -438, -238]}, "b": {"300 K": [-737, -539, -345, -181], "600 K": [-853, -655, -457, -264], "900 K": [-880, -681, -483, -284]}, "c": {"300 K": [-784, -586, -389, -197], "600 K": [-828, -629, -431, -230], "900 K": [-849, -651, -452, -252]}}, "conductivity_over_relaxation_time_1e18_per_ohm_m_s": {"300 K": [0.0036, 0.036, 0.35, 3.0], "600 K": [0.002, 0.02, 0.2, 1.9], "900 K": [0.0014, 0.014, 0.14, 1.3]}, "conductivity_over_relaxation_time_by_axis_1e18_per_ohm_m_s": {"a": {"300 K": [0.005, 0.05, 0.49, 4.0], "600 K": [0.0025, 0.025, 0.25, 2.2], "900 K": [0.0016, 0.016, 0.16, 1.5]}, "b": {"300 K": [0.0031, 0.031, 0.29, 2.2], "600 K": [0.0019, 0.018, 0.18, 1.7], "900 K": [0.0015, 0.015, 0.14, 1.4]}, "c": {"300 K": [0.0028, 0.028, 0.28, 2.6], "600 K": [0.0018, 0.018, 0.18, 1.7], "900 K": [0.0012, 0.012, 0.12, 1.1]}}, "fermi_level_above_the_conduction_band_bottom_eV": {"300 K": [-0.16, -0.1, -0.04, 0.03], "600 K": [-0.4, -0.28, -0.16, -0.03], "900 K": [-0.65, -0.47, -0.29, -0.1]}, "conductivity_mass_in_electron_masses": {"300 K": [7.7, 7.8, 8.0, 9.5], "600 K": [14, 14, 14, 15], "900 K": [20, 20, 20, 21]}, "seebeck_mass_in_electron_masses": {"300 K": [7.4, 7.5, 7.5, 7.9], "600 K": [6.6, 6.6, 6.6, 6.4], "900 K": [5.4, 5.4, 5.4, 5.2]}, "highest_power_factor_over_relaxation_time_1e10_W_per_m_K2_s": {"300 K": 9.4, "600 K": 10, "900 K": 8.9}, "doping_at_that_power_factor_per_cm3": {"300 K": 1e+21, "600 K": 1e+21, "900 K": 1e+21}, "seebeck_coefficient_at_that_power_factor_microvolt_per_K": {"300 K": -178, "600 K": -234, "900 K": -258}, "gap_of_these_bands_eV": 3.51}, "structure": {"cell": {"a": 10.042, "b": 5.742, "c": 7.973}, "sites": [["Cs", "4c", 0.1954, 0.25, 0.1483], ["Mn", "4c", 0.04, 0.25, 0.7103], ["O", "4c", 0.126, 0.25, 0.5424], ["O", "4c", 0.3846, 0.25, 0.8312], ["O", "8d", 0.0751, 0.0238, 0.8184]], "relaxed_in": "r²SCAN", "starting_structure": "a measured one from the Crystallography Open Database"}, "ground_state": {"method": "r²SCAN", "program": "dft", "energy_above_hull_meV_per_atom": 0, "magnetic_order": "none"}, "notes_on_the_results": {"notes": ["The electrons are so heavy that they may hop rather than move in bands, which the calculation assumes.", "The bands are r²SCAN's, corrected by a fit to HSE06's own levels at 36 k-points. Near the edges the fit misses a point that is left out of it by about 2 meV, on average.", "The bands have a gap of 3.51 eV, against a gap of 2.44 eV in r²SCAN with spin–orbit coupling.", "Within 0.3 eV of their bottom, the conduction bands have minima at Γ (one valley), at the zone-boundary point k = (0, 0.5, 0.5) (one valley, shared by 2 bands, 0.04 eV higher), at the zone-boundary point k = (0, 0, 0.5) (one valley, shared by 2 bands, 0.09 eV higher), at the zone-boundary point k = (0.5, 0.5, 0) (one valley, 0.16 eV higher) and further off at other points. Here k is in the reciprocal axes of the conventional cell. Valleys with a barrier of under 15 meV between them count as one. Where two bands cross, the interpolation can make the crossing look like a valley.", "The sums count the calculated bands' states within 1.2 eV of the band edges, with BoltzTraP2's limit on the Fermi function's argument (fd._FD_XMAX) set to 60. For the second set, our script finds the mean squared velocity at each energy in bins of 0.005 meV, on up to eight randomly shifted k-meshes.", "BoltzTraP2 interpolated the bands from 126 k-points that symmetry leaves distinct, and misses further points near the edges by about 3 meV. The crystal's lattice planes lie up to 10.0 Å apart, so each k-point near a band edge was put on a line of 12 across the zone, at right angles to those planes. As a check, the sums were repeated with lines of half as many, and with a Fourier series that is smoother from one line to the next, each time with other random shifts. That changes the given tables of Seebeck coefficients and conductivities by 4% or less, with a coefficient's size taken as at least 86 μV/K and at most 500.", "The highest power factor is sought among the dopings of 10¹⁷ to 10²¹ per cm³ that give the coefficient the carriers' own sign, and leave the Fermi level within 0.5 eV of the gap. At 300, 600 and 900 K it is still rising at one of those limits."]}, "run_times": {"this_property": ["r²SCAN+SOC single point with band energies, 3 runs (24 atoms, 24 k-points): from 21 s (bands at 6 k-points) to 50 s (bands at 44 k-points) on 16 vCPUs (Intel Xeon), summing to 1.9 min.", "Gaussian-process model of a hybrid's correction to the bands, 3 runs: 2 s each on 4 vCPUs (AMD EPYC), summing to 6 s.", "HSE06+SOC single point with band energies, 4 runs (24 atoms, 12 k-points, light settings): from 2.0 min to 3.2 min (both of those: bands at 6 k-points) on 32 vCPUs (Intel Xeon), summing to 10 min.", "r²SCAN+SOC single point with band energies, 2 runs (24 atoms, 24 k-points, bands at 50 k-points): 81 to 93 s each on 16 vCPUs (Intel Xeon).", "BoltzTraP2, band interpolation and Boltzmann transport, 3 runs (24 atoms, 20 bands): from 18 s (126 irreducible k-points) to 20 s (70 irreducible k-points) on 4 vCPUs (Intel Xeon), summing to 57 s.", "BoltzTraP2, band interpolation and search for valleys (24 atoms, 20 bands, 32 irreducible k-points): 4 s on 4 vCPUs (Intel Xeon).", "Together these used 6.8 vCPU-hours."]}}